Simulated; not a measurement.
{"formula": "WMo5", "space_group": "Cmmm", "property": "orbital make-up of the electronic states", "method": {"name": "r²SCAN, with Löwdin's projections of the states", "program": "our DFT code", "known_error": "In our tests on 61 crystals, our DFT code and VASP agreed within 0.05 eV on a centre and 1 point on a share nine times in ten, but another choice of orbitals often changes a share by 10 to 60% of itself, and typically moves a centre by 0.1 eV, or by 0.3 for an early metal's d and 0.7 for a metal's p."}, "notes": ["Our DFT code projects the states on free atoms' orbitals, made orthogonal by Löwdin's method, and our own script averages over energy, so counts and shares are approximate.", "A shell's centre is the mean energy of the middle 80% of its filled states, over all its element's atoms, and its marks are the means around their 10% and 90% points. Its count includes its share of the bonds, so a formally empty shell has one too.", "Energies are from the Fermi level, and states are counted down to −17 eV. A shell may have gaps between its marks, so its centre is a mean and needn't be a level. Weight in a distant band can pull a mark far out, and the centre too.", "Densities of states are of both spins, and are converged to about 5%, except beside narrow peaks and in dips. Those at the Fermi level are averaged over about 0.1 eV, so beside a steep edge they take in its tail.", "The rest of the states lies in shells that aren't named, such as most elements' outer s, or in no orbital, as between the atoms. Most metals' empty p shells aren't projected on, so their neighbours' counts and shares take in part of that weight.", "These states are calculated without spin–orbit coupling, which would split W 5d."], "values": {"filled_shells": {"W 5d": {"electrons_per_atom": 4.8, "centre_eV": -3.08, "lower_mark_eV": -4.9, "upper_mark_eV": -1.2}, "Mo 4d": {"electrons_per_atom": 5.2, "centre_eV": -2.99, "lower_mark_eV": -4.9, "upper_mark_eV": -1.1}}, "states_at_the_fermi_level_per_eV_per_atom": 0.5, "mean_states_per_eV_per_atom_in_ranges_from_the_fermi_level": {"−1.5 to 0 eV": 0.56, "−0.3 to 0 eV": 0.51, "0 to 0.3 eV": 0.52, "0 to 1.5 eV": 0.89}, "shares_at_the_fermi_level_percent": {"Mo 4d": 76, "W 5d": 11, "the rest": 13}, "states_at_the_fermi_level_per_eV_per_atom_of_its_element": {"W 5d": 0.33, "Mo 4d": 0.46}}, "structure": {"cell": {"a": 4.463, "b": 13.374, "c": 3.153}, "sites": [["W", "2a", 0, 0, 0], ["Mo", "2c", 0.5, 0, 0.5], ["Mo", "4i", 0, 0.3333, 0], ["Mo", "4j", 0, 0.1669, 0.5]], "relaxed_in": "r²SCAN", "starting_structure": "a calculated one from the Alexandria database"}, "ground_state": {"method": "r²SCAN", "program": "our DFT code", "energy_above_hull_meV_per_atom": 1, "magnetic_order": "none"}, "notes_on_the_results": {"notes": ["Within 1.5 eV of the Fermi level the density of states, per eV and atom and averaged over about 0.1 eV, is highest (1.18) at the lower end of that range. Within 1.5 eV of the Fermi level it is lowest (0.44) at −0.60 eV."]}, "run_times": {"this_property": ["Our DFT code, r²SCAN single point with density of states (6 atoms, 891 k-points, 5,376-point k-mesh for the density of states): 21 s on 16 vCPUs (AMD EPYC)."]}}